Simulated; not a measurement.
{"formula": "MgZrAu2Ga2", "space_group": "P-6m2", "property": "orbital make-up of the electronic states", "method": {"name": "r²SCAN, with Löwdin's projections of the states", "program": "our DFT code", "known_error": "In our tests on 61 crystals, our DFT code and VASP agreed within 0.05 eV on a centre and 1 point on a share nine times in ten, but another choice of orbitals often changes a share by 10 to 60% of itself, and typically moves a centre by 0.1 eV, or by 0.3 for an early metal's d and 0.7 for a metal's p."}, "notes": ["Our DFT code projects the states on free atoms' orbitals, made orthogonal by Löwdin's method, and our own script averages over energy, so counts and shares are approximate.", "A shell's centre is the mean energy of the middle 80% of its filled states, over all its element's atoms, and its marks are the means around their 10% and 90% points. Its count includes its share of the bonds, so a formally empty shell has one too.", "Energies are from the Fermi level, and states are counted down to −12 eV, or −17 for Zr 4d, Ga 4s and Ga 4p. A shell may have gaps between its marks, so its centre is a mean and needn't be a level. Weight in a distant band can pull a mark far out, and the centre too.", "Densities of states are of both spins, and are converged to about 5%, except beside narrow peaks and in dips. Those at the Fermi level are averaged over about 0.1 eV, so beside a steep edge they take in its tail.", "The rest of the states lies in shells that aren't named, such as most elements' outer s, or in no orbital, as between the atoms. Most metals' empty p shells aren't projected on, so their neighbours' counts and shares take in part of that weight.", "These states are calculated without spin–orbit coupling, which would split Au 5d."], "values": {"filled_shells": {"Zr 4d": {"electrons_per_atom": 3.2, "centre_eV": -2.44, "lower_mark_eV": -6.6, "upper_mark_eV": -0.4}, "Au 5d": {"electrons_per_atom": 9.6, "centre_eV": -5.25, "lower_mark_eV": -6.2, "upper_mark_eV": -3.7}, "Ga 4s": {"electrons_per_atom": 1.3, "centre_eV": -6.96, "lower_mark_eV": -9.3, "upper_mark_eV": -2.4}, "Ga 4p": {"electrons_per_atom": 2.7, "centre_eV": -3.23, "lower_mark_eV": -6.9, "upper_mark_eV": -0.7}}, "states_at_the_fermi_level_per_eV_per_atom": 0.25, "mean_states_per_eV_per_atom_in_ranges_from_the_fermi_level": {"−1.5 to 0 eV": 0.45, "−0.3 to 0 eV": 0.3, "0 to 0.3 eV": 0.23, "0 to 1.5 eV": 0.38}, "shares_at_the_fermi_level_percent": {"Zr 4d": 47, "Ga 4p": 22, "Au 5d": 8, "Ga 4s": 4, "the rest": 20}, "states_at_the_fermi_level_per_eV_per_atom_of_its_element": {"Zr 4d": 0.71, "Au 5d": 0.057, "Ga 4s": 0.031, "Ga 4p": 0.17}}, "structure": {"cell": {"a": 4.403, "c": 6.486}, "sites": [["Mg", "1a", 0, 0, 0], ["Zr", "1b", 0, 0, 0.5], ["Au", "2h", "1/3", "2/3", 0.2404], ["Ga", "2i", "2/3", "1/3", 0.2861]], "relaxed_in": "r²SCAN", "starting_structure": "a calculated one, made by putting other elements into a structure from the Materials Project or the Crystallography Open Database and relaxing it with the learned potential PET-OMat"}, "ground_state": {"method": "r²SCAN", "program": "our DFT code", "energy_above_hull_meV_per_atom": 8, "magnetic_order": "none"}, "notes_on_the_results": {"notes": ["Within 1.5 eV of the Fermi level the density of states, per eV and atom and averaged over about 0.1 eV, is highest (0.93) at the upper end of that range. Within 1.5 eV of the Fermi level it is lowest (0.22) at +0.15 eV."]}, "run_times": {"this_property": ["Our DFT code, r²SCAN single point with density of states (6 atoms, 486 k-points, 2,890-point k-mesh for the density of states): 49 s on 4 vCPUs (AMD EPYC)."]}}